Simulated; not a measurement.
{"formula": "Co3Ni3Si2", "space_group": "R3m", "property": "electric field gradients and quadrupole couplings", "method": {"name": "r²SCAN", "program": "our DFT code", "known_error": "In our tests on 74 crystals, none a known magnet or with a U, 83 quadrupole couplings lay typically 10% from the measured ones, but small ones can be far off, and in four salts with nearly degenerate d orbitals Fe's Mössbauer splittings were mostly 1.6 to 3 times too large."}, "notes": ["The gradients are for atoms at rest. Vzz is the tensor's principal value of largest size. A coupling is the size of eQVzz/h, for the isotope's tabulated quadrupole moment Q (Stone, IAEA, INDC(NDS)-0833, 2021). A site's number counts its element's sites in the structure's order.", "The gradients are those of the magnetic state, whose order, uneven filling of the orbitals or slight distortion can give a site a gradient or an asymmetry that the structure's symmetry forbids. Where it makes a site's atoms differ, the largest is given. An NQR line leaves out the hyperfine field of that order, which would split it.", "The remaining notes are on the crystal's structure and ground state.", "r²SCAN puts the magnetic metals Cr, Fe and Co too low in energy beside many of their compounds, so one that has been made can seem unstable, most of all where that element is among its competing phases.", "r²SCAN can give a metal moments that are too large, or that the real one lacks, and can choose the wrong order."], "caution": "Some of these results are doubtful; see the notes after them.", "values": {"sites": {"Co1": {"Vzz_1e21_V_per_m2": -1.94, "asymmetry": 0.0, "Vzz_axis": "along c (along its bonds to Ni and Si)", "isotope": "59Co", "quadrupole_coupling_size_MHz": 19.7, "highest_NQR_line_MHz": 4.21}, "Co2": {"Vzz_1e21_V_per_m2": -0.39, "asymmetry": 0.0, "Vzz_axis": "along c (along its bonds to Ni and Si)", "isotope": "59Co", "quadrupole_coupling_size_MHz": 3.95, "highest_NQR_line_MHz": 0.846}, "Co3": {"Vzz_1e21_V_per_m2": 0.71, "asymmetry": 0.0, "Vzz_axis": "along c (along its bonds to Ni and Si)", "isotope": "59Co", "quadrupole_coupling_size_MHz": 7.24, "highest_NQR_line_MHz": 1.55}, "Ni1": {"Vzz_1e21_V_per_m2": -1.13, "asymmetry": 0.0, "isotope": "61Ni", "quadrupole_coupling_size_MHz": 4.42, "highest_NQR_line_MHz": 2.21}, "Ni2": {"Vzz_1e21_V_per_m2": 0.01}, "Ni3": {"Vzz_1e21_V_per_m2": 0.0}, "Si1": {"Vzz_1e21_V_per_m2": -0.51, "asymmetry": 0.0}, "Si2": {"Vzz_1e21_V_per_m2": 0.23, "asymmetry": 0.0}}}, "structure": {"cell": {"a": 3.921, "c": 19.174}, "sites": [["Co", "3a", 0, 0, 0], ["Co", "3a", 0, 0, 0.2478], ["Co", "3a", 0, 0, 0.4976], ["Ni", "3a", 0, 0, 0.3728], ["Ni", "3a", 0, 0, 0.7489], ["Ni", "3a", 0, 0, 0.8742], ["Si", "3a", 0, 0, 0.1235], ["Si", "3a", 0, 0, 0.6237]], "relaxed_in": "r²SCAN", "starting_structure": "a guess, made by putting other elements into another crystal's structure, and relaxing or resizing it with learned potentials"}, "ground_state": {"method": "r²SCAN", "program": "our DFT code", "energy_above_hull_meV_per_atom": 97, "magnetic_order": "ferromagnetic"}, "notes_on_the_results": {"notes": ["By Löwdin's projections, Co1's d orbitals hold 7.90 electrons, and dxy + dx²−y² − (dxz + dyz)/2 − dz² is −0.08, with z along the axis of Vzz; Co2's d orbitals hold 7.91 electrons, and dxy + dx²−y² − (dxz + dyz)/2 − dz² is 0.00, with z along the axis of Vzz; Co3's d orbitals hold 7.88 electrons, and dxy + dx²−y² − (dxz + dyz)/2 − dz² is +0.03, with z along the axis of Vzz. These counts move charge from anions to cations, so they compare only between sites with like neighbours, and to about 0.03 electron. A positive imbalance makes Vzz more positive, but uneven p orbitals, which aren't counted, often outweigh it.", "At Ni3, Vzz is under 0.005 in size, and is counted as zero.", "The gradient at Ni1 and Ni2 is less sure than the known error says. In our repeats of gradients over 0.3 × 10²¹ V/m² that passed our other checks, our DFT code's and VASP's sizes differed by over a quarter at 17 of 48 sites of Ni and 12 of 44 of Ir, against 4% of all others.", "At Ni1, Ni2, Si1 and Si2, a coarser mesh of k-points may change the gradient by up to a quarter, or by 0.04 × 10²¹ V/m² where it is small.", "At Ni2 the asymmetry comes out as 0.00, and 61Ni's coupling and highest NQR line as 0.021 and 0.011 MHz. Only Vzz is given as a value, and it shows only that the gradient is near zero, since in a metal so small a one may be mostly the k-mesh's noise."]}, "run_times": {"this_property": ["Our DFT code, r²SCAN single point with electric field gradients, 2 runs (8 atoms, spin-polarised): 1.8 min (2,048 k-points) and 1.9 min (5,324 k-points) on 16 vCPUs.", "Our DFT code, r²SCAN single point (8 atoms, 1,350 k-points, spin-polarised): 37 s on 16 vCPUs (AMD EPYC).", "Together these used 69 vCPU-minutes."]}}